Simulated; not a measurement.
{"formula": "Ra2MnNpO6", "space_group": "Fm-3m", "property": "Mössbauer parameters", "of": {"nucleus": "237Np"}, "method": {"name": "r²SCAN", "program": "dft", "known_error": "In our tests its isomer shifts missed 6 measured ones by 6 mm/s on average, of a range of 92."}, "notes": ["The parameters are for atoms at rest. They are calculated with harder PAW data than usual. Velocities are for the γ ray of 59.54 keV. They are calculated without the U, on the structure and in the magnetic order that r²SCAN+U gave.", "The isomer shift is against NpAl₂, from the density at the nucleus by a straight line that is fitted to the measured shifts of 6 sites. So few sites, of which only one is in a metal, make the known error itself unsure. The one of Np(VI) was missed by 16 mm/s when it was left out of the fit.", "The remaining notes are on the crystal's structure and ground state.", "Nearly all the compounds of Ra from which the hull is built are copies of like elements' compounds, so a missing competing phase is likelier than usual.", "The ground state's moments on neptunium are the spins alone, without the orbital moments that spin–orbit coupling brings. The real moments on neptunium, and their order, may be quite different, or they may vanish.", "In our tests on oxides, the gap in r²SCAN with a U missed measured ones by 0.5 eV on average, and was about as often too wide as too narrow.", "r²SCAN+U can choose the wrong magnetic order, or give one to a crystal that really has none."], "caution": "The crystal's structure or ground state is in some doubt; see the notes after the results.", "structure": {"cell": {"a": 8.529}, "sites": [["Ra", "8c", 0.25, 0.25, 0.25], ["Mn", "4a", 0, 0, 0], ["Np", "4b", 0.5, 0.5, 0.5], ["O", "24e", 0.2552, 0, 0]], "relaxed_in": "r²SCAN+U (U = 1.7 eV on Mn and 1 eV on Np)", "starting_structure": "a guess, made by putting other elements into another crystal's structure, with its cell estimated from like compounds, by learned potentials and a fit to DFT's volumes"}, "values": {"sites": {"Np": {"isomer_shift_mm_per_s": -55, "quadrupole_coupling_mm_per_s": 0}}}, "ground_state": {"method": "r²SCAN+U", "program": "dft", "energy_above_hull_meV_per_atom": 0, "magnetic_order": "ferromagnetic"}, "notes_on_the_results": {"notes": ["No hyperfine field is given, since at Np it usually comes mostly from the 5f electrons' orbital moment, which needs spin–orbit coupling.", "The remaining notes are on the crystal's structure and ground state.", "The electrons with a U may settle in several states, and this is the lowest that a search found in this cell."]}, "run_times": {"this_property": ["r²SCAN single point, 2 runs (10 atoms, spin-polarised): 15 s (4×4×4 k-mesh) and 31 s (6×6×6 k-mesh) on 4 vCPUs (Intel Xeon).", "r²SCAN single point with electric field gradients (10 atoms, 6×6×6 k-mesh, spin-polarised, 800 eV cutoff): 57 s on 4 vCPUs (Intel Xeon).", "Together these used 6.9 vCPU-minutes."]}}